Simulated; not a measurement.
{"formula": "Na2Ba4Tc2O11", "space_group": "Amm2", "property": "band gap", "method": {"name": "HSE06, without phonons or spin–orbit coupling", "program": "dft", "known_error": "In our one test on a magnet of a 4d or 5d metal HSE06's gap was about 2 eV wider than the measured one, and in 44 magnetic insulators of 3d metals it missed by 0.7 eV on average."}, "notes": ["An atomic sphere holds only a third to three quarters of a 4d or 5d ion's spin.", "The remaining notes are on the crystal's structure and ground state.", "r²SCAN can choose the wrong magnetic order, or give one to a crystal that really has none."], "caution": "Some of these results are doubtful; see the notes after them.", "values": {"band_gap_eV": 1.47, "gap_type": "direct", "valence_top_at": "Γ", "conduction_bottom_at": "Γ", "least_direct_gap_eV": 1.47, "sizes_of_the_largest_moments_within_atomic_spheres_μB": {"Tc": 0.51}}, "structure": {"cell": {"a": 8.566, "b": 8.13, "c": 8.374}, "sites": [["Na", "2a", 0, 0, 0], ["Na", "2b", 0.5, 0, 0.4747], ["Ba", "8f", 0.2228, 0.2478, 0.2541], ["Tc", "2a", 0, 0, 0.5047], ["Tc", "2b", 0.5, 0, 0.9983], ["O", "2a", 0, 0, 0.2694], ["O", "2a", 0, 0, 0.7326], ["O", "2b", 0.5, 0, 0.2077], ["O", "4c", 0.2311, 0, 0.5074], ["O", "4c", 0.2775, 0, 0.979], ["O", "4d", 0, 0.2277, 0.4979], ["O", "4e", 0.5, 0.1994, 0.8948]], "relaxed_in": "r²SCAN", "starting_structure": "a guess, made by putting other elements into another crystal's structure, and relaxing or resizing it with learned potentials"}, "ground_state": {"method": "r²SCAN", "program": "dft", "energy_above_hull_meV_per_atom": 0, "band_gap_eV": 0.16, "magnetic_order": "ferromagnetic", "kind_of_order_is_decided_in_this_method": false}, "notes_on_the_results": {"notes": ["Both edges belong to the majority spin.", "HSE06 can hold up moments and open a false gap in a compound of a 4d or 5d metal that is really a metal, as many ruthenates and molybdates are.", "The remaining notes are on the crystal's structure and ground state.", "The magnetic order is undecided, since the lowest states are too close to rank with confidence.", "The gap depends on the order: in r²SCAN and on the same k-points, another state, with opposed spins and no net moment, has a gap that is 0.26 eV wider."]}, "run_times": {"this_property": ["HSE06 single point with band energies, 2 runs (19 atoms, 32 k-points, spin-polarised): 59 s (bands at 4 k-points) and 86 s (bands at 2 k-points) on 16 vCPUs (Intel Xeon)."]}}